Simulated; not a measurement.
{"formula": "ScHf3", "space_group": "Pmm2", "property": "optical response and colour of a metal", "method": {"name": "r²SCAN", "program": "dft", "known_error": "In our tests on 21 metals, its reflectance near 633 nm missed the measured one by 4 percentage points in the median, but by 19 to 28 in copper, TiN and AuAl₂, and in an earlier test by 38 in VN."}, "notes": ["The spectrum is that of independent particles, without local fields or spin–orbit coupling. The free electrons' damping isn't calculated, but taken as 0.1 eV. The transitions between bands are smeared by 0.1 eV, and their lifetimes, which would smooth peaks and dips, are left out.", "A reflectance is a flat surface's at normal incidence, and the colour is that of its mirror reflection in daylight. They and ε are means over polarisations. The film is free-standing and has that mean ε, and the sunlight is AM1.5G. The sphere is far smaller than the wavelength, and a value for a range is a mean over photon energy. The dip is the lowest clear local minimum from 390 to 750 nm, and its place is only rough.", "The lowest plasmon is taken as the first energy at which ε₁ rises through zero with an ε₂ under 2, or under 5 if that zero is sharp. The strongest peak of energy loss can lie far higher."], "structure": {"cell": {"a": 3.214, "b": 5.041, "c": 5.597}, "sites": [["Sc", "1a", 0, 0, 0], ["Hf", "1b", 0, 0.5, 0.3313], ["Hf", "1c", 0.5, 0, 0.4956], ["Hf", "1d", 0.5, 0.5, 0.825]], "relaxed_in": "r²SCAN", "starting_structure": "a calculated one from the Alexandria database"}, "values": {"unscreened_plasma_energy_of_free_electrons_eV": 3.25, "least_unscreened_plasma_energy_over_polarisations_eV": 2.64, "polarisation_of_plasmon_and_onset": "along a", "lowest_plasmon_eV": 7.43, "interband_onset_eV": null, "reflectance_percent": {"450 nm": 53, "550 nm": 56, "633 nm": 49, "650 nm": 48}, "permittivity_at_633_nm": {"ε1": 6.1, "ε2": 20}, "dip_in_reflectance": {"wavelength_nm": 650, "reflectance_percent": 48}, "interband_ε2": {"0.5 eV": 42, "0.75 eV": 37, "1 eV": 37, "1.25 eV": 27, "1.5 eV": 22, "2 eV": 20, "3 eV": 18, "5 eV": 6.2}, "colour_CIELAB": {"L*": 79, "a*": -6, "b*": 1, "C*": 6}, "sunlight_absorbed_by_an_opaque_piece_percent": 44, "daylight_through_a_10_nm_film_percent": 19, "width_of_hyperbolic_range_eV": 0.0, "absorption_of_a_small_sphere_in_water_um2_per_um3": {"400 to 700 nm": 12, "700 to 1350 nm": 5.4}, "mean_interband_ε2_from_800_to_2500_nm": 33}, "ground_state": {"method": "r²SCAN", "program": "dft", "energy_above_hull_meV_per_atom": 9, "magnetic_order": "none"}, "notes_on_the_results": {"notes": ["The free electrons' plasma energy is 3.25 eV (3.6 along a, 2.6 along b and 3.4 along c). The plasmon is given for light polarised along a, where the crystal conducts best. That polarisation's ε₁ first rises through zero at 0.71 eV, but with an ε₂ of 29 that is too damped to count as a plasmon. The lowest zero that is sharp, or has little loss, is the plasmon at 7.43 eV. By axis, the lowest plasmons are: 7.43 eV (a zero at 0.71 eV is too damped) along a, none under 8 eV (a zero at 0.54 eV is too damped) along b and none under 8 eV (a zero at 0.76 eV is too damped) along c.", "For light polarised along a, the ε₂ of the transitions between bands is already over 1 at 0.3 eV, the lowest energy that is looked at, so no onset is given. A clear window, in which it stays under 1 just above the plasmon, is looked for only where the plasmon lies under 5 eV.", "At 633 nm, by axis, ε is 8.2 + 15i along a, 2.4 + 29i along b and 7.7 + 15i along c. Depending on the polarisation, it reflects 44% along a, 59% along b and 44% along c, a contrast of 15 points.", "The absorption of a small sphere of it in water has no strong, clear peak between 0.5 and 5 eV, but rises to 80 μm² per μm³ by 5 eV. The sphere's plasmon needs ε₁ near −3.5 and a small ε₂.", "From 0.91 eV to 1.57 eV, ε₁ is negative for one polarisation and positive for another, and that is the widest of several such stretches. But to count as hyperbolic it has to be larger in size than ε₂ in both, and no such range is 0.05 eV wide. Within that stretch it comes nearest at 1.02 eV, where ε is 5.6 + 28i along a, −11 + 54i along b and 6.2 + 30i along c."]}, "run_times": {"this_property": ["r²SCAN single point with independent-particle optics (4 atoms, 672 k-points, 336-point k-mesh for the optics, 93 bands, k·p interpolation between the k-points): 1.8 min on 4 vCPUs (Intel Xeon)."]}}